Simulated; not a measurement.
{"formula": "Fe6Ga2Al", "space_group": "C2/m", "property": "electric field gradients and quadrupole couplings", "method": {"name": "r²SCAN", "program": "dft", "known_error": "In our tests on 74 crystals, none a known magnet or with a U, 83 quadrupole couplings lay typically 10% from the measured ones, but small ones can be far off, and in four salts with nearly degenerate d orbitals Fe's Mössbauer splittings were mostly 1.6 to 3 times too large."}, "notes": ["The gradients are for atoms at rest. Vzz is the tensor's principal value of largest size. A coupling is the size of eQVzz/h, for the isotope's tabulated quadrupole moment Q (Stone, IAEA, INDC(NDS)-0833, 2021). A site's number counts its element's sites in the structure's order.", "The gradients are those of the magnetic state, whose order, uneven filling of the orbitals or slight distortion can give a site a gradient or an asymmetry that the structure's symmetry forbids. Where it makes a site's atoms differ, the largest is given. An NQR line leaves out the hyperfine field of that order, which would split it.", "The remaining notes are on the crystal's structure and ground state.", "r²SCAN puts the magnetic metals Cr, Fe and Co too low in energy beside many of their compounds, so one that has been made can seem unstable, most of all where that element is among its competing phases.", "r²SCAN can give a metal moments that are too large, or that the real one lacks, and can choose the wrong order."], "caution": "Some of these results are doubtful; see the notes after them.", "structure": {"cell": {"a": 4.493, "b": 13.126, "c": 4.317, "beta": 117.72}, "sites": [["Fe", "4i", 0.3528, 0, 0.1753], ["Fe", "8j", 0.1578, 0.3318, 0.3321], ["Ga", "4g", 0, 0.1601, 0], ["Al", "2c", 0, 0, 0.5]], "relaxed_in": "r²SCAN", "starting_structure": "a calculated one from the Alexandria database"}, "values": {"sites": {"Fe1": {"Vzz_1e21_V_per_m2": -0.71, "asymmetry": 0.01}, "Fe2": {"Vzz_1e21_V_per_m2": -3.09, "asymmetry": 0.93}, "Ga": {"Vzz_1e21_V_per_m2": -2.2, "asymmetry": 0.22, "isotope": "69Ga", "quadrupole_coupling_size_MHz": 9.08, "highest_NQR_line_MHz": 4.58}, "Al": {"Vzz_1e21_V_per_m2": -2.05, "asymmetry": 0.23, "Vzz_axis": "towards a neighbouring Fe", "isotope": "27Al", "quadrupole_coupling_size_MHz": 7.28, "highest_NQR_line_MHz": 2.16}}}, "ground_state": {"method": "r²SCAN", "program": "dft", "energy_above_hull_meV_per_atom": 35, "magnetic_order": "ferromagnetic"}, "notes_on_the_results": {"notes": ["By Löwdin's projections, Al's p orbital along the axis of Vzz holds 0.99 electrons, and the two across it 0.81 each on average. These counts move charge from anions to cations, so they compare only between sites with like neighbours, and to about 0.03 electron. In our tests an imbalance of under 0.2 electron followed the gradient poorly.", "At Fe1, Fe2 and Ga, a coarser mesh of k-points may change the gradient by up to a quarter, or by 0.04 × 10²¹ V/m² where it is small.", "Where the asymmetry is near 1, Vzz's sign and axis say little."]}, "run_times": {"this_property": ["r²SCAN single point with electric field gradients, 2 runs (9 atoms, spin-polarised): 82 s (1,750 k-points) and 2.8 min (4,104 k-points) on 16 vCPUs (AMD EPYC).", "r²SCAN single point (9 atoms, 864 k-points, spin-polarised): 34 s on 16 vCPUs (AMD EPYC).", "Together these used 75 vCPU-minutes."]}}